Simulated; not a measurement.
{"property": "capture of carriers at a defect's level", "host": "monoclinic HfO₂", "formula": "HfO2", "space_group": "P2_1/c", "defect": "Si on a site of Hf next to a vacancy of Hf", "symbol": "Si_Hf–v_Hf", "level": "(0/-1)", "method": "Every value is calculated by DFT, and not measured, in our plane-wave PAW DFT code. Each is under its method's name: the screened hybrid HSE06; DD-r²SCAN, which is r²SCAN with a share of 1/ε∞ = 0.22 of unscreened exact exchange; the middle-range hybrid HISS; or plain r²SCAN, whose gap is too narrow. The cell has 144 sites, on r²SCAN's lattice, with one mean-value k-point and smooth cutoffs centred on 510 eV (HSE06 and HISS) and 540 eV (DD-r²SCAN and r²SCAN). Each charge's start came from a search of many sites, shapes and spins in r²SCAN and HSE06, on an earlier build. HSE06 relaxed those starts. To find two states that a downhill path joins, one charge's structure is then given the other charge and relaxed. Each method relaxed both states at those spins, and followed each along the line through the minima, with closed shells kept unpolarised. Lower electronic states were searched for at both minima's structures, and not at the other points. The points take a looser SCF tolerance than the default, which moved a test's energy by under 0.2 meV. Where the carrier leaves its orbital on the defect, the difference of the two curves is extended as a straight line. Levels have Kumagai and Oba's correction (Phys. Rev. B 89, 195205), and count from that method's own band edges. The ions beyond the cell are added, as a second vibration that a point charge displaces, to the relaxation energies, Huang–Rhys factors, light, barriers and cross-sections. Cross-sections follow Alkauskas, Yan and Van de Walle (Phys. Rev. B 90, 075202), on each method's anharmonic curves. All take HSE06's electron–phonon coupling with the bands within 26 meV of the edge, uncorrected for the cell's charge, and a point charge's Sommerfeld factor at HSE06's harmonic mean mass. That analysis is by our own code. There is no spin–orbit coupling, dispersion term, vibrational entropy or narrowing of the gap by vibrations.", "lab_check": {"result": "This kind missed most of the marks that were set before it was compared with measurements. Only its levels passed. The figures are HSE06's, mostly for Si, Ge and GaN, and no gate oxide or silicon nitride was checked.", "levels": "Passed in HSE06 and DD-r²SCAN, and missed in the other two. 55 of 57 were found, and missed by 0.13 eV on average (10% of the gap), and by up to 0.67. DD-r²SCAN's missed by 0.13, HISS's by 0.18 and r²SCAN's by 0.28. Differences within a host missed by 0.14 eV, which is 90% of their mean size, though those over 0.2 eV had the right sign in 93% of pairs. The only three in oxides (Ga₂O₃ and ZnO) were all about 0.4 eV too shallow (34 to 71% of their depth). HSE06's gaps of GaN and AlN are 8% too narrow, and the other hybrids' 5 to 16% too wide. Oxides' gaps may be further off.", "relaxation_energies": "Missed. 20 were too large by 0.17 eV on average (53% of the measured mean), as an offset and not a factor, and the other hybrids' were larger still. In GaN about 0.07 eV of that comes from how the measured ones are defined. Changes within a host were good to 28%, and those over 0.1 eV had the right sign in 96% of pairs. Ten phonon energies were 37% too low, largely as they leave out the ions beyond the cell.", "light": "Missed. All 16 energies were too low, by 0.45 eV on average (17%; DD-r²SCAN's missed by 12% and HISS's by 11%) and by up to 1.3 in ZnO, though changes over 0.2 eV within a host all had the right sign. Ten widths in GaN were within 11% on average, but their order was unreliable.", "cross_sections": "Missed badly. 30 of 44 got a value. The 16 that release under three times their relaxation energy were off by a median factor of 10, and by up to 10⁵. The other 14 were off by a median factor of about 6,000, and by up to 10¹⁰ or more, nearly all too low, as were all 7 at attractive centres.", "barriers": "Missed. The cross-sections' own had a value for only 11, which missed by 0.02 eV on average, or as much as their size. Of the 16 classical barriers on the curves, 8 were under 0.1 eV, and the rest were 0.12 to 2.3 eV. So a high barrier or a small cross-section here doesn't show that the real capture is slow."}, "known_error": "A random sample, of 69 levels of 25 defects, was repeated in HSE06 in a cell about twice as large, at one k-point. In gaps over 2 eV the levels moved by 0.3% of the gap on average, the relaxation energies by 1.5% of their mean and the barriers by 5% of theirs. In narrower gaps those were 1.3%, 7% and 27%, the last mostly in a few cases. Cross-sections typically moved under twofold, but at worst by over 10⁵ (in Ge). By the later, fuller set of those repeats, about one in nine distances between the minima, and one in seven Huang–Rhys factors, moved by 10% or more. Searching 26 crossings in all coordinates changed their barriers by about 20% of their mean, and lowered 5 by over 0.1 eV. In a small cell, VASP's HSE06 repeated 172 sums of the two relaxation energies to 0.3% of their mean in the wider gaps, and to 0.5% in the narrower. In one more it ended in another electronic state, and was 55% higher. A barrier that rests on an extended curve is rough. Searching 61 defects again, with three times the random moves, found a lower state at 7 of their 183 stable charges (4%).", "definitions": "Q is the mass-weighted distance along the straight line from the higher charge's minimum (x = 0) to the lower's (x = 1). A charge's relaxation energy is its energy at the other's structure above its own minimum. Its phonon energy is from the cell's curvature along Q about that minimum, and its Huang–Rhys factor counts the phonons in its relaxation. A barrier on the curves is the least classical energy at which the two states meet, with the carrier at its band's edge. Tunnelling or a crossing off the line can make a real activation energy far lower, and a repulsive centre's field adds to it. Marcus's is (released − λ)²/4λ, for the mean relaxation energy λ, where the two are within twofold. A capture is inverted if it releases more than the final charge's relaxation energy. Light's energies are vertical ones, between the level and that band's edge. They're given where they lie in the gap and both charges keep the carrier on the defect, and don't show that it glows. A width is at half height, for a Gaussian. It takes one vibration along the line for all those in the cell, and so is narrower than they would give wherever soft and stiff ones both take part. A cross-section is for direct capture by many phonons alone, into one final structure, and is the coefficient over √(3kT/m), with the density-of-states mass. It leaves out capture through excited or hydrogen-like states, other vibrations, Auger capture and light, so a real one can be far larger. The carrier is taken to be in its band, though many oxides trap holes by themselves. A host's atom between the sites, with an empty site beside it, has sometimes just swung aside by about 1 Å, with its bonds whole. A small v is a vacancy.", "notes_with_values_in_HSE06_unless_they_name_another_method": ["In this host HSE06 traps a hole with no defect, about 0.11 eV from its band's edge. So a defect binds one only by as much as its level is deeper than that.", "Some of these results are doubtful; see the notes after them."], "band_gap_eV": {"HSE06": 5.72, "DD-r²SCAN": 6.58, "HISS": 6.58, "r²SCAN": 4.59}, "level_above_valence_band_eV": {"HSE06": 0.38, "DD-r²SCAN": 0.85, "HISS": 0.88, "r²SCAN": 0.38}, "distance_between_the_minima_u½Å": {"HSE06": 3.3, "DD-r²SCAN": 3.58, "HISS": 3.73, "r²SCAN": 3.08}, "longest_move_of_an_atom_Å": {"HSE06": 0.14, "DD-r²SCAN": 0.16, "HISS": 0.17, "r²SCAN": 0.17}, "part_of_each_relaxation_energy_from_ions_beyond_the_cell_eV": 0.28, "states": [{"charge": 0, "net_spin_μB": 0, "structure_in_HSE06": "One O lies between the sites, with 1 O at 1.29 Å and 2 Hf at 2.28 to 2.75 Å. One Si lies on a 7-fold site of Hf, with 4 O at 1.66 to 1.72 Å. A 7-fold site of Hf is empty, 2.02 Å from the O and 3.52 Å from the Si. A 3-fold site of O is empty, 1.17 Å from the O and 2.27 Å from the Si. The two empty sites are 2.04 Å apart. Those two atoms are 3.31 Å apart. Of the host's other atoms, these have drawn apart: Hf–O from 2.04 to 2.77 Å.", "relaxation_is_a_rough_one_from_an_extended_curve_in": "HSE06 and r²SCAN", "relaxation_energy_eV": {"HSE06": 0.91, "DD-r²SCAN": 0.58, "HISS": 0.65, "r²SCAN": 0.88}, "phonon_energy_meV": {"HSE06": 24, "DD-r²SCAN": 25, "HISS": 26, "r²SCAN": 24}, "Huang_Rhys_factor": {"HSE06": 30.0, "DD-r²SCAN": 15.0, "HISS": 18.0, "r²SCAN": 28.0}}, {"charge": -1, "net_spin_μB": 1, "structure_in_HSE06": "One O lies between the sites, with 1 O at 1.30 Å and 2 Hf at 2.33 to 2.68 Å. One Si lies on a 7-fold site of Hf, with 4 O at 1.65 to 1.72 Å. A 7-fold site of Hf is empty, 1.91 Å from the O and 3.53 Å from the Si. A 3-fold site of O is empty, 1.22 Å from the O and 2.28 Å from the Si. The two empty sites are 2.04 Å apart. Those two atoms are 3.37 Å apart. Of the host's other atoms, these have drawn apart: Hf–O from 2.04 to 2.76 Å.", "relaxation_energy_eV": {"HSE06": 1.17, "DD-r²SCAN": 1.3, "HISS": 1.42, "r²SCAN": 1.25}, "phonon_energy_meV": {"HSE06": 27, "DD-r²SCAN": 27, "HISS": 27, "r²SCAN": 31}, "Huang_Rhys_factor": {"HSE06": 36.0, "DD-r²SCAN": 41.0, "HISS": 45.0, "r²SCAN": 35.0}}], "electron_capture": {"reaction": "Si_Hf–v_Hf(0) + e⁻ → Si_Hf–v_Hf(-1)", "centre": "neutral", "energy_released_eV": {"HSE06": 5.34, "DD-r²SCAN": 5.73, "HISS": 5.7, "r²SCAN": 4.21}, "barrier_rests_on_an_extended_curve_in": "HISS and r²SCAN", "barrier_on_the_curves_eV": {"HSE06": "over 2.5", "DD-r²SCAN": "over 2.5", "HISS": "over 2.5", "r²SCAN": "1.1 to 2.0, by whether the extension is straight or follows the carrier's eigenvalue, whose 1.1 is usually the nearer"}, "Marcus's_barrier_eV": {"HSE06": "over 2.5", "r²SCAN": 2.31}, "emitted_light_eV": {"HSE06": 4.17, "DD-r²SCAN": 4.42, "HISS": 4.27, "r²SCAN": 2.95}, "its_width_at_0_K_eV": {"HSE06": 0.51, "DD-r²SCAN": 0.52, "HISS": 0.53, "r²SCAN": 0.51}, "absorbed_light_that_frees_the_carrier_eV": {"DD-r²SCAN": 6.31, "HISS": 6.35}, "doubts_on_the_cross_section": "In HSE06 the capture releases over three times its relaxation energy, where one vibration gives far too little, and other routes usually take over.", "direct_multiphonon_cross_section_at_300_K_cm²": {"HSE06": "under 1e-24", "DD-r²SCAN": "under 1e-24", "HISS": "under 1e-24"}, "in_HSE06": {"coupling_eV_per_u½Å": 0.011, "coupling_taken_at": "Si_Hf–v_Hf(0)", "Sommerfeld_factor_at_300_K": 1.0}}, "hole_capture": {"reaction": "Si_Hf–v_Hf(-1) + h⁺ → Si_Hf–v_Hf(0)", "centre": "attractive", "energy_released_eV": {"HSE06": 0.38, "DD-r²SCAN": 0.85, "HISS": 0.88, "r²SCAN": 0.38}, "barrier_rests_on_an_extended_curve_in": "HSE06, DD-r²SCAN, HISS and r²SCAN", "barrier_on_the_curves_eV": {"HSE06": 0.09, "DD-r²SCAN": 0.03, "HISS": 0.04, "r²SCAN": 0.08}, "Marcus's_barrier_eV": {"HSE06": 0.1, "r²SCAN": 0.11}, "emitted_light_eV": {"DD-r²SCAN": 0.27, "HISS": 0.23}, "absorbed_light_that_frees_the_carrier_eV": {"HSE06": 1.55, "DD-r²SCAN": 2.16, "HISS": 2.3, "r²SCAN": 1.63}, "doubts_on_the_cross_section": "A value over 1.4e-14 cm² passes what s-wave scattering allows at 300 K, so it only shows that the capture is very fast.", "direct_multiphonon_cross_section_at_300_K_cm²": {"HSE06": 5.7e-14, "DD-r²SCAN": 5.4e-13, "HISS": 3.3e-13, "r²SCAN": 6.5e-14}, "its_range_among_the_hybrids_in_decades": 1.0, "in_HSE06": {"coupling_eV_per_u½Å": 0.046, "coupling_taken_at": "Si_Hf–v_Hf(0)", "Sommerfeld_factor_at_300_K": 15.0, "coefficient_at_300_K_cm³_per_s": 3.8e-07, "cross_section_cm²": {"150 K": 3.8e-14, "450 K": 6.8e-14}, "its_activation_energy_near_300_K_eV": 0.01}}, "agreement_between_methods": {"the_level_lies": {"in the gap's lower half": "HSE06, DD-r²SCAN, HISS and r²SCAN"}, "the_lower_barrier_on_the_curves_is": {"the hole's": "HSE06, DD-r²SCAN and HISS"}, "the_electron's_capture_is": {"inverted": "HSE06, DD-r²SCAN, HISS and r²SCAN"}, "the_hole's_capture_is": {"not inverted": "HSE06 and r²SCAN", "inverted": "DD-r²SCAN and HISS"}, "range_of_λ_among_the_hybrids_as_percent_of_its_mean": 10}, "atoms_in_HSE06": {"orbital_that_takes_the_carrier": "By Löwdin's projections at x = 0.5 and one k-point, which can make like atoms differ, it has 50% on O12 (mostly p), 9% on O13 (mostly p), 7% on O17 (mostly p) and 6% on O1 (mostly p), and 15% on the half of the atoms that is furthest from the defect.", "bonds_and_near_distances_that_change_most_Å_from_0_to_-1": ["O2–O12 3.33 → 3.52", "O1–O12 2.46 → 2.65", "Hf1–O12 2.192 → 2.036", "O14–Hf1 2.113 → 2.242", "O10–O1 4.106 → 3.992", "Hf4–O12 2.226 → 2.126", "O12–Hf3 2.178 → 2.080", "O16–Hf3 2.208 → 2.300", "O10–O2 3.495 → 3.407", "O8–O1 4.174 → 4.099", "Hf2–O1 2.755 → 2.682"], "shortest_distances_between_a_vacancy's_neighbours_Å": ["O–O 1.29 → 1.30 (2.79 in the perfect crystal)", "O–O 2.64 → 2.61 (2.57 in the perfect crystal)", "O–O 2.70 → 2.70 (2.53 in the perfect crystal)", "O–O 2.80 → 2.74 (3.25 in the perfect crystal)", "O–O 2.88 → 2.88 (2.65 in the perfect crystal)", "O–O 2.97 → 2.92 (2.83 in the perfect crystal)"], "columns": "atom | place at x = 0, in Å from the defect's middle | move to x = 1, in Å | moments at x = 0 and 1, in μB | Bader charges likewise", "nearest_atoms": ["O1 | 0.34 0.37 1.21 | -0.07 -0.09 0.05 | -0.40 0.50 | -0.33 -0.34", "Si1 | -0.18 0.76 -2.04 | -0.01 0.00 -0.01 | 0.00 0.00 | 3.28 3.28", "O2 | 0.33 -0.28 2.32 | -0.04 -0.10 0.06 | -0.42 0.40 | -0.41 -0.46", "O3 | 1.04 1.54 -1.24 | -0.01 0.00 -0.02 | 0.01 0.00 | -1.52 -1.54", "O4 | -1.43 0.06 -1.18 | 0.00 0.00 -0.01 | -0.01 0.01 | -1.55 -1.56", "O5 | 0.78 -0.51 -2.61 | 0.00 0.00 0.00 | 0.00 0.00 | -1.54 -1.54", "O6 | -0.81 1.96 -3.08 | -0.01 0.01 -0.01 | 0.00 0.00 | -1.56 -1.56", "Hf1 | 2.29 1.17 0.33 | -0.09 0.09 0.06 | -0.01 0.01 | 2.77 2.77", "O7 | 1.20 -2.47 1.13 | 0.00 -0.02 0.00 | -0.01 0.01 | -1.27 -1.27", "O8 | -1.39 -2.86 -0.79 | 0.00 0.00 0.00 | 0.00 0.00 | -1.34 -1.34", "O9 | -2.34 -0.06 1.91 | -0.02 -0.01 0.00 | 0.00 0.00 | -1.36 -1.37", "O10 | -1.89 -2.98 2.04 | 0.00 -0.01 0.00 | 0.00 0.00 | -1.34 -1.34", "O11 | -1.49 -0.42 -3.73 | 0.01 0.02 0.01 | 0.00 0.00 | -1.37 -1.38", "O12 | 0.97 2.75 1.09 | 0.09 0.06 -0.02 | 0.71 0.03 | -0.87 -1.34", "Hf2 | -1.24 0.94 3.39 | 0.02 -0.01 -0.01 | -0.01 0.01 | 2.76 2.76", "O13 | 0.58 1.97 3.63 | 0.00 -0.02 0.04 | 0.05 0.01 | -1.33 -1.36", "O14 | 3.25 -0.26 -0.89 | 0.00 0.00 0.01 | 0.00 0.00 | -1.41 -1.42", "Hf3 | -0.81 3.98 0.79 | 0.13 -0.06 0.00 | 0.00 0.00 | 2.75 2.76", "Hf4 | 1.80 3.49 3.02 | -0.02 -0.04 -0.05 | 0.00 0.00 | 2.76 2.76", "O15 | -3.72 -3.11 -1.49 | 0.00 -0.01 -0.01 | 0.00 0.00 | -1.36 -1.36", "O16 | -1.82 5.02 -0.87 | 0.01 -0.01 -0.02 | 0.00 0.00 | -1.40 -1.41", "O17 | 0.58 5.26 0.03 | -0.03 0.10 0.01 | 0.05 0.00 | -1.34 -1.36"]}, "curves_in_HSE06": {"columns": "x | Q in u½Å | the cell's energy in eV above its own minimum, of Si_Hf–v_Hf(0) | of Si_Hf–v_Hf(-1). Brackets mark a point that the curve leaves out, as one charge's electrons are changing their state there or before it, and a dash one that wasn't obtained.", "points": ["-1.76 | -5.81 | 2.605 | 6.059", "-1.30 | -4.30 | 1.405 | 4.304", "-0.87 | -2.86 | 0.609 | 2.903", "-0.45 | -1.50 | 0.162 | 1.810", "0.00 | 0.00 | 0.000 | 0.887", "0.25 | 0.83 | 0.044 | 0.508", "0.50 | 1.65 | 0.157 | 0.230", "0.75 | 2.48 | (0.185) | 0.059", "1.00 | 3.30 | (0.139) | 0.000", "1.39 | 4.59 | (0.279) | 0.148", "1.78 | 5.87 | (0.725) | 0.611", "2.17 | 7.16 | (1.505) | 1.412", "2.56 | 8.47 | (2.681) | 2.613"]}, "host_crystal": {"primitive_cell_Å": ["5.1136 0.0000 -0.0068", "0.0000 5.1816 0.0000", "-0.8647 0.0000 5.2237"], "supercell_matrix": [[-1, 2, -1], [1, 2, 1], [2, -1, -1]], "nearest_image_Å": 12.4, "means_over_directions_in_r²SCAN": {"optical_permittivity": 4.55, "static_permittivity": 17.6, "mean_longitudinal_optical_phonon_meV": 83}, "masses_of_one_band_and_valley_in_HSE06": {"electron": {"density_of_states": 1.6, "harmonic_mean": 1.3}, "hole": {"density_of_states": 3.1, "harmonic_mean": 2.7}}}, "notes_on_the_results": {"notes_with_values_in_HSE06_unless_they_name_another_method": ["This Si_Hf–v_Hf(0) lies 1.67 eV above the lowest that was found at that charge, and so is metastable. The level between the two charges' lowest states is at 2.05 eV from the valence band's edge.", "Si_Hf–v_Hf(0) has opposed moments, and may be a broken-symmetry stand-in for its true spin state.", "Si_Hf–v_Hf(-1) is never the lowest charge (a negative U), by at least 0.40 eV: 0 and -2 are equal at 1.65 eV from the valence band's edge.", "In DD-r²SCAN and HISS the carrier changes its orbital on the defect between the minima. The curves keep to one orbital, so barriers beyond that change are less sure.", "In HISS and r²SCAN Si_Hf–v_Hf(-1) changes its electronic state on the way to the conduction band, probably as its remaining hole hops to the carrier's atom. Its curve is extended from before that change.", "With no defect, this host traps two holes in HSE06 as an O–O bond, and this level is little deeper than that, if at all. "]}, "run_times": ["HSE06 relaxation and search for lower electronic states in our DFT code, 4 runs (143 atoms): 32 to 133 s each on one H100.", "HSE06 in our DFT code: both charges' relaxations, the points of both curves, and the searches for lower electronic states (143 atoms): 323 s on one H100.", "HSE06 relaxation of the perfect supercell, and band edges in the primitive cell, in our DFT code (144 atoms): 19 s on one H200.", "HSE06 electron–phonon couplings with the band edges in our DFT code (143 atoms): 227 s on one H100.", "DD-r²SCAN in our DFT code: both charges' relaxations, the points of both curves, and the searches for lower electronic states (143 atoms): 510 s on one H100.", "DD-r²SCAN relaxation of the perfect supercell, and band edges in the primitive cell, in our DFT code (144 atoms): 17 s on one H200.", "HISS in our DFT code: both charges' relaxations, the points of both curves, and the searches for lower electronic states (143 atoms): 428 s on one H100.", "HISS relaxation of the perfect supercell, and band edges in the primitive cell, in our DFT code (144 atoms): 49 s on one H200.", "r²SCAN in our DFT code: both charges' relaxations, the points of both curves, and the searches for lower electronic states (143 atoms): 2,112 s on 32 vCPUs (AMD EPYC 9755).", "r²SCAN relaxation of the perfect supercell, and band edges in the primitive cell, in our DFT code (144 atoms): 20 s on 32 vCPUs (AMD EPYC)."]}